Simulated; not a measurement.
{"formula": "Y6SbTe5", "space_group": "C2/m", "property": "optical response and colour of a metal", "method": {"name": "r²SCAN+rVV10", "program": "dft", "known_error": "In our tests on 21 metals, its reflectance near 633 nm missed the measured one by 4 percentage points in the median, but by 19 to 28 in copper, TiN and AuAl₂, and in an earlier test by 38 in VN."}, "notes": ["The spectrum is that of independent particles, without local fields or spin–orbit coupling. The free electrons' damping isn't calculated, but taken as 0.1 eV. The transitions between bands are smeared by 0.1 eV, and their lifetimes, which would smooth peaks and dips, are left out.", "A reflectance is a flat surface's at normal incidence, and the colour is that of its mirror reflection in daylight. They and ε are means over polarisations. The film is free-standing and has that mean ε, and the sunlight is AM1.5G. The sphere is far smaller than the wavelength, and a value for a range is a mean over photon energy. The dip is the lowest clear local minimum from 390 to 750 nm, and its place is only rough.", "The lowest plasmon is taken as the first energy at which ε₁ rises through zero with an ε₂ under 2, or under 5 if that zero is sharp. The strongest peak of energy loss can lie far higher. Over 8 eV ε₁ often grazes zero, so the plasmon can be many eV wide, and another zero could have counted. Its energy hasn't been tested against measurement."], "values": {"unscreened_plasma_energy_of_free_electrons_eV": 4.56, "least_unscreened_plasma_energy_over_polarisations_eV": 4.36, "polarisation_of_plasmon_and_onset": "none, as they are those of the mean ε", "lowest_plasmon_eV": 15.86, "interband_onset_eV": null, "reflectance_percent": {"450 nm": 21, "550 nm": 13, "633 nm": 20, "650 nm": 24}, "permittivity_at_633_nm": {"ε1": 0.24, "ε2": 2.6}, "dip_in_reflectance": {"wavelength_nm": 560, "reflectance_percent": 13}, "interband_ε2": {"0.5 eV": 16, "0.75 eV": 4.0, "1 eV": 2.2, "1.25 eV": 1.8, "1.5 eV": 1.7, "2 eV": 2.3, "3 eV": 4.5, "5 eV": 9.3}, "colour_CIELAB": {"L*": 45, "a*": 13, "b*": -13, "C*": 18}, "sunlight_absorbed_by_an_opaque_piece_percent": 48, "daylight_through_a_10_nm_film_percent": 76, "width_of_hyperbolic_range_eV": 0.0, "absorption_of_a_small_sphere_in_water_um2_per_um3": {"400 to 700 nm": 17, "700 to 1350 nm": 25}, "mean_interband_ε2_from_800_to_2500_nm": 3.6}, "structure": {"cell": {"a": 7.541, "b": 13.074, "c": 7.508, "beta": 109.6}, "sites": [["Y", "4i", 0.2436, 0, 0.754], ["Y", "8j", 0.2445, 0.1627, 0.2438], ["Sb", "2a", 0, 0, 0], ["Te", "2d", 0, 0.5, 0.5], ["Te", "4g", 0, 0.3337, 0], ["Te", "4h", 0, 0.1696, 0.5]], "relaxed_in": "r²SCAN+rVV10", "starting_structure": "a calculated one from the Alexandria database"}, "ground_state": {"method": "r²SCAN+rVV10", "program": "dft", "energy_above_hull_meV_per_atom": 17, "magnetic_order": "none"}, "notes_on_the_results": {"notes": ["The free electrons' plasma energy is 4.56 eV (4.7 perpendicular to the bc plane, 4.6 along b and 4.4 along c). The mean ε₁ first rises through zero at 1.93 eV, but with an ε₂ of 2.6 that is too damped to count as a plasmon. With such a loss a zero counts only if its width is under a fifth of its energy, and this one's width is 0.64 eV. The lowest zero that is sharp, or has little loss, is the plasmon at 15.86 eV.", "Up to 8 eV, the mean ε₂ of the transitions between bands has a local peak of 9.5 at 5.2 eV. It is already over 1 at 0.3 eV, the lowest energy that is looked at, so no onset is given. A clear window, in which it stays under 1 just above the plasmon, is looked for only where the plasmon lies under 5 eV.", "Between 0.5 and 5 eV, a small sphere of it in water absorbs with its most prominent peak at 1.60 eV, where its cross-section for each volume is 72 μm² per μm³ and ε is −3.6 + 2.3i. The sphere's plasmon needs ε₁ near −3.5 and a small ε₂.", "From 5.93 eV to 6.00 eV, ε₁ is negative for one polarisation and positive for another. But to count as hyperbolic it has to be larger in size than ε₂ in both, and no such range is 0.05 eV wide. Within that stretch it comes nearest at 5.95 eV, where ε is −0.19 + 9.2i at 9° from c and 0.20 + 8.7i along b."]}, "run_times": {"this_property": ["r²SCAN+rVV10 single point with independent-particle optics (12 atoms, 192 k-points, 48-point k-mesh for the optics, 209 bands, k·p interpolation between the k-points): 84 s on 16 vCPUs (AMD EPYC)."]}}